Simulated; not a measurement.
{"material": "amorphous SiO₂/largely crystalline HfO₂ with an oxide layer of 75% B and 25% Tm", "family": "dipole layers between amorphous silica and largely crystalline hafnia", "design": {"dopant": "Tm", "codopant": "B", "share": 75}, "added_cations_1e14_per_cm2": {"B": 5.44, "Tm": 1.81}, "method": "Learned potentials made this structure. NEP89 quenched the two films, and PET-MAD relaxed them, and then, with every mass set to 25 u, melted the middle of the stack at 5000 K, held it at 3200 K for 4.5 ps, cooled it to 1400 K in 9 ps and then to 100 K, and relaxed it. r²SCAN in our DFT code at 500 eV (PAW, Γ point, dipole correction) then relaxed it for up to 12 steps, towards 0.12 eV/Å. Atoms tagged 0 stayed where the potentials put them, and those tagged 2 moved as one body. The undoped stacks' and crystalline oxides' values were calculated beforehand in our DFT code, with the same PAW files. A threshold shift is the vacuum step of a blank, which is the same stack with a layer of HfO₂, less this stack's. The learned potential is poor for open 4f shells, so it melted Lu in place of Tm, and only the DFT relaxation tells the two apart. There Tm is trivalent, with its 4f electrons held in the core, so their levels are left out of the gap.", "check_against_measurements": "This method missed its check: for six elements, differences between mean shifts were 0.32 V off, where 0.25 was allowed and predicting no change gives 0.44. That supports a large change's direction, and not its size. The other quantities are unchecked. No measured shift was compared for B. No measured shift was compared for Tm.", "limits": "There is no silicon channel, gate metal or fixed charge, and the layer was put at the interface by hand. The potentials have no explicit long-range electrostatics. PET-MAD's energies favour large dipoles more than r²SCAN's do, so it probably exaggerates differences between layers. The slab's free faces can set its gap. The melt's height is fixed by an assumed volume for each oxide, which the added thickness mostly repeats.", "note": "This is one small glass. Its step scatters from glass to glass by 0.6 to 1.2 V, depending on the layer, so only the mean of many is a prediction. A state's shares are as our DFT code divides it among the atoms, and another division would give other shares.", "caution": "Some of these results are doubtful; see the notes after them.", "zero_of_the_shifts": "The blank only adds HfO₂ to HfO₂, which should shift nothing, yet its vacuum step lies 0.26 ± 0.05 V from that of the stack with no layer, for an unknown cause. So the zero of these shifts is unsure by about that much, and those from the blank were mostly more negative than the measured ones. This layer's mean shift is negative from the blank and positive from the stack with no layer, so the calculation doesn't show which way it moves a threshold.", "threshold_shift_of_all_cells_V": {"mean": -0.228, "standard_error": 0.086, "cells": 127, "mean_from_the_stack_with_no_layer": 0.036}, "r2SCAN": {"vacuum_step_hafnia_less_silica_eV": -0.543, "slab_gap_eV": 4.097, "highest_filled_state_shares": {"O": 0.96, "Si": 0.0, "Hf": 0.04, "B": 0.0, "Tm": 0.0}, "lowest_empty_state_shares": {"O": 0.43, "Si": 0.0, "Hf": 0.57, "B": 0.0, "Tm": 0.0}, "threshold_shift_V": -0.373, "largest_force_left_eV_per_angstrom": 0.074, "dopants": {"B": {"effective_coordination_number": 3.13, "oxygen_bond_angstrom": 1.38, "share_of_its_oxygens_on_Si": 0.33, "share_of_its_oxygens_on_Hf": 0.61}, "Tm": {"effective_coordination_number": 5.3, "oxygen_bond_angstrom": 2.241, "share_of_its_oxygens_on_Si": 0.58, "share_of_its_oxygens_on_Hf": 0.67}}, "Si_O_Si_bridges": 40, "oxygens_on_one_Si": 16, "O_O_bonds": 0}, "structure_from_the_learned_potentials": {"cell_angstrom": [10.5, 10.5, 29.0], "elements": "O O O O O O O O O O Si O O Si O Si O Si Si Si O O Si O Si Si O O O O O O O O O Si Si Si Si O O O O Si Si Si Si O O O O O O Si O Si Si Si O Si Si O O O Si O O O O O O O O O Hf O O Hf O O O O Hf Hf O Hf Hf O O O O O O O Hf Hf Hf O O O Hf O O O O Hf O O O O O Hf Hf O O O O Hf O O O Hf Hf O O Hf Hf O O O Hf O Hf O O Hf Hf O Hf O Hf O O O O O O B O B O Tm O B Tm O B B O O B O O O", "tags": "11111101011001100110110011000111111010000000110010101101010001010100000021221212222211112112111112211221111222121222221121212211222221111121221111111111111111111111", "positions_angstrom": [[1.288, 8.839, 15.871], [6.851, 5.862, 12.375], [9.298, 10.271, 10.896], [1.307, 0.472, 10.07], [9.87, 4.844, 11.038], [0.817, 6.606, 14.268], [4.453, 9.65, 6.837], [2.947, 6.989, 15.782], [8.537, 1.467, 6.389], [8.377, 7.038, 10.613], [3.623, 5.531, 12.004], [7.376, 3.233, 5.076], [0.946, 4.693, 7.078], [4.172, 2.505, 12.276], [6.043, 0.077, 10.641], [6.876, 3.673, 8.999], [5.668, 2.308, 6.601], [10.006, 3.562, 12.029], [1.676, 2.033, 10.347], [7.638, 4.477, 6.117], [7.506, 4.649, 10.102], [6.995, 2.14, 9.51], [7.037, 1.801, 5.861], [3.736, 7.984, 8.896], [1.28, 5.091, 13.785], [10.324, 10.296, 9.669], [4.227, 7.091, 6.49], [0.634, 2.072, 6.669], [2.06, 8.692, 6.971], [7.384, 8.414, 12.669], [4.182, 6.724, 12.933], [3.912, 5.884, 10.451], [8.329, 2.512, 19.511], [0.598, 2.549, 11.45], [6.985, 10.439, 14.029], [10.15, 5.696, 7.101], [6.489, 8.893, 13.965], [1.544, 3.213, 7.407], [5.978, 0.838, 9.248], [6.539, 0.26, 5.484], [0.088, 8.867, 8.803], [5.784, 6.479, 8.466], [7.687, 3.846, 7.615], [4.573, 2.698, 7.727], [7.084, 7.24, 11.582], [4.79, 7.004, 9.642], [0.469, 8.68, 7.221], [9.09, 5.178, 5.976], [5.786, 2.188, 12.296], [5.279, 3.87, 8.641], [4.487, 4.173, 12.401], [10.352, 9.984, 6.445], [2.079, 5.235, 12.341], [1.286, 10.474, 16.188], [9.738, 0.863, 8.576], [1.878, 7.705, 14.818], [5.798, 6.813, 6.859], [8.875, 5.614, 10.048], [4.536, 1.378, 8.683], [9.944, 0.983, 6.975], [3.575, 8.362, 7.307], [6.655, 8.233, 15.428], [6.461, 5.6, 6.03], [4.662, 0.872, 15.28], [6.073, 9.755, 6.7], [8.524, 2.838, 12.176], [9.519, 5.755, 8.595], [6.605, 8.215, 6.548], [3.15, 3.108, 7.066], [6.627, 10.364, 8.116], [1.504, 2.949, 8.995], [10.481, 7.232, 6.704], [4.643, 1.343, 22.107], [4.925, 8.877, 13.524], [1.141, 8.065, 23.497], [1.138, 9.318, 21.913], [3.493, 8.376, 19.617], [6.389, 5.48, 22.396], [6.12, 2.547, 16.855], [1.143, 6.593, 22.109], [6.389, 4.105, 23.866], [8.137, 9.32, 21.914], [9.89, 5.482, 22.396], [4.642, 2.813, 23.498], [2.629, 8.422, 13.573], [4.637, 6.725, 19.93], [6.482, 0.705, 15.969], [5.456, 3.408, 18.987], [8.14, 6.596, 22.106], [4.204, 6.335, 18.007], [10.035, 0.425, 20.22], [1.144, 4.067, 21.917], [2.92, 5.583, 20.311], [5.421, 5.458, 16.021], [5.856, 7.274, 17.079], [1.243, 4.606, 19.55], [4.859, 9.79, 18.967], [2.892, 1.665, 23.924], [2.89, 4.106, 23.875], [1.556, 0.089, 17.79], [7.966, 4.608, 19.548], [9.886, 1.667, 23.924], [2.892, 6.917, 23.924], [3.09, 0.496, 20.255], [7.272, 5.823, 17.797], [3.328, 4.988, 16.499], [6.358, 5.566, 20.331], [6.39, 9.357, 23.872], [8.141, 1.348, 22.098], [4.64, 6.595, 22.105], [6.831, 10.419, 17.756], [9.888, 0.23, 22.397], [1.252, 1.152, 19.493], [6.389, 6.914, 23.923], [9.89, 6.916, 23.922], [4.646, 9.32, 21.912], [4.638, 4.068, 21.915], [2.89, 0.231, 22.396], [4.428, 8.934, 17.198], [9.807, 5.238, 20.097], [1.139, 1.343, 22.113], [4.303, 2.323, 20.18], [4.642, 8.064, 23.496], [8.798, 8.96, 18.879], [2.891, 9.358, 23.865], [8.14, 2.814, 23.493], [7.055, 4.272, 16.425], [6.273, 0.375, 20.263], [8.14, 4.072, 21.911], [6.395, 1.664, 23.921], [8.14, 8.065, 23.497], [9.889, 4.108, 23.868], [6.393, 0.228, 22.396], [1.777, 5.387, 17.817], [2.45, 2.91, 19.818], [6.852, 3.937, 12.697], [8.088, 0.387, 19.374], [7.363, 4.057, 14.514], [1.14, 2.816, 23.501], [3.185, 2.265, 11.002], [2.891, 5.478, 22.401], [9.885, 9.358, 23.869], [5.999, 8.022, 19.037], [3.874, 3.26, 17.141], [8.253, 1.608, 15.632], [0.539, 7.838, 18.8], [10.481, 4.174, 13.46], [3.493, 1.168, 14.711], [2.258, 4.465, 14.884], [3.92, 8.01, 13.321], [5.776, 7.67, 10.731], [7.61, 0.548, 11.89], [9.29, 1.325, 17.736], [4.967, 2.639, 17.787], [2.489, 7.836, 17.804], [0.194, 2.866, 18.836], [9.926, 8.398, 18.885], [9.289, 1.159, 16.337], [3.404, 1.903, 13.543], [8.744, 3.8, 17.66], [9.291, 2.675, 18.391], [2.301, 0.748, 15.243], [10.308, 0.472, 15.77], [4.545, 1.336, 18.366]]}, "structure_after_r2SCAN": {"cell_angstrom": [10.5, 10.5, 29.0], "elements": "O O O O O O O O O O Si O O Si O Si O Si Si Si O O Si O Si Si O O O O O O O O O Si Si Si Si O O O O Si Si Si Si O O O O O O Si O Si Si Si O Si Si O O O Si O O O O O O O O O Hf O O Hf O O O O Hf Hf O Hf Hf O O O O O O O Hf Hf Hf O O O Hf O O O O Hf O O O O O Hf Hf O O O O Hf O O O Hf Hf O O Hf Hf O O O Hf O Hf O O Hf Hf O Hf O Hf O O O O O O B O B O Tm O B Tm O B B O O B O O O", "tags": "11111101011001100110110011000111111010000000110010101101010001010100000021221212222211112112111112211221111222121222221121212211222221111121221111111111111111111111", "positions_angstrom": [[1.143, 8.965, 15.737], [6.814, 5.961, 12.32], [9.302, 10.28, 10.892], [1.302, 0.484, 10.078], [9.84, 4.896, 11.032], [0.744, 6.729, 14.124], [4.453, 9.65, 6.837], [2.83, 7.128, 15.69], [8.537, 1.467, 6.389], [8.358, 7.097, 10.558], [3.583, 5.607, 11.98], [7.376, 3.233, 5.076], [0.946, 4.693, 7.078], [4.129, 2.59, 12.259], [6.054, 0.09, 10.641], [6.876, 3.673, 8.999], [5.668, 2.308, 6.601], [9.97, 3.604, 12.011], [1.652, 2.051, 10.354], [7.638, 4.477, 6.117], [7.484, 4.672, 10.097], [7.003, 2.14, 9.503], [7.037, 1.801, 5.861], [3.736, 7.984, 8.896], [1.22, 5.205, 13.693], [10.33, 10.299, 9.669], [4.227, 7.091, 6.49], [0.634, 2.072, 6.669], [2.06, 8.692, 6.971], [7.373, 8.514, 12.614], [4.101, 6.82, 12.899], [3.933, 5.904, 10.432], [8.197, 2.648, 19.39], [0.554, 2.581, 11.43], [6.924, 10.526, 13.977], [10.15, 5.696, 7.101], [6.434, 8.98, 13.892], [1.544, 3.213, 7.407], [5.978, 0.838, 9.248], [6.539, 0.26, 5.484], [0.088, 8.867, 8.803], [5.784, 6.479, 8.466], [7.687, 3.846, 7.615], [4.573, 2.698, 7.727], [7.074, 7.332, 11.534], [4.798, 7.026, 9.635], [0.469, 8.68, 7.221], [9.09, 5.178, 5.976], [5.736, 2.26, 12.246], [5.279, 3.87, 8.641], [4.448, 4.256, 12.393], [10.352, 9.984, 6.445], [2.026, 5.311, 12.25], [1.15, 10.593, 16.084], [9.738, 0.863, 8.576], [1.782, 7.84, 14.704], [5.798, 6.813, 6.859], [8.85, 5.656, 10.037], [4.536, 1.378, 8.683], [9.944, 0.983, 6.975], [3.575, 8.362, 7.307], [6.578, 8.284, 15.33], [6.461, 5.6, 6.03], [4.559, 0.91, 15.213], [6.073, 9.755, 6.7], [8.487, 2.898, 12.149], [9.519, 5.755, 8.595], [6.605, 8.215, 6.548], [3.15, 3.108, 7.066], [6.627, 10.364, 8.116], [1.504, 2.949, 8.995], [10.481, 7.232, 6.704], [4.5, 1.474, 21.982], [4.886, 8.974, 13.409], [0.998, 8.195, 23.372], [0.996, 9.449, 21.789], [3.343, 8.522, 19.5], [6.247, 5.611, 22.271], [5.982, 2.698, 16.714], [1.0, 6.724, 21.984], [6.246, 4.236, 23.742], [7.994, 9.451, 21.789], [9.748, 5.612, 22.272], [4.5, 2.944, 23.373], [2.576, 8.562, 13.491], [4.5, 6.879, 19.833], [6.388, 0.864, 15.882], [5.333, 3.538, 18.858], [7.998, 6.727, 21.982], [4.083, 6.471, 17.914], [9.898, 0.564, 20.1], [1.001, 4.198, 21.792], [2.778, 5.734, 20.192], [5.296, 5.584, 15.933], [5.73, 7.409, 16.999], [1.115, 4.744, 19.438], [4.708, 9.932, 18.848], [2.75, 1.796, 23.799], [2.748, 4.237, 23.75], [1.402, 0.193, 17.687], [7.832, 4.757, 19.436], [9.743, 1.798, 23.799], [2.75, 7.048, 23.8], [2.958, 0.642, 20.124], [7.153, 5.972, 17.698], [3.231, 5.126, 16.416], [6.219, 5.711, 20.21], [6.247, 9.488, 23.747], [7.998, 1.479, 21.973], [4.498, 6.726, 21.98], [6.709, 10.565, 17.646], [9.746, 0.361, 22.272], [1.114, 1.297, 19.388], [6.247, 7.045, 23.798], [9.748, 7.047, 23.798], [4.504, 9.45, 21.787], [4.495, 4.199, 21.791], [2.748, 0.362, 22.272], [4.303, 9.052, 17.089], [9.674, 5.375, 19.984], [0.997, 1.474, 21.989], [4.18, 2.456, 20.06], [4.5, 8.195, 23.371], [8.646, 9.115, 18.742], [2.748, 9.488, 23.74], [7.998, 2.945, 23.368], [6.934, 4.42, 16.325], [6.124, 0.533, 20.143], [7.998, 4.203, 21.786], [6.252, 1.794, 23.796], [7.997, 8.196, 23.373], [9.746, 4.239, 23.743], [6.25, 0.359, 22.271], [1.659, 5.545, 17.717], [2.326, 3.053, 19.689], [6.793, 4.032, 12.599], [7.951, 0.546, 19.27], [7.247, 4.18, 14.412], [0.998, 2.947, 23.376], [3.156, 2.314, 10.985], [2.749, 5.609, 22.276], [9.743, 9.489, 23.744], [5.862, 8.18, 18.948], [3.738, 3.381, 17.019], [8.149, 1.784, 15.51], [0.363, 7.95, 18.672], [10.438, 4.244, 13.426], [3.397, 1.265, 14.665], [2.197, 4.598, 14.79], [3.858, 8.122, 13.25], [5.767, 7.757, 10.686], [7.618, 0.626, 11.879], [9.176, 1.468, 17.614], [4.835, 2.769, 17.66], [2.329, 7.941, 17.712], [0.06, 3.003, 18.729], [9.761, 8.534, 18.75], [9.181, 1.319, 16.217], [3.338, 2.044, 13.528], [8.612, 3.939, 17.552], [9.164, 2.814, 18.278], [2.195, 0.856, 15.167], [10.194, 0.631, 15.637], [4.417, 1.468, 18.237]]}, "notes_on_the_results": {"known_limit": "Where our DFT code holds a lanthanide's 4f shell in the core, it uses pslibrary's PAW files with an added f projector. That projector was set by agreement with VASP, so a repeat in VASP isn't wholly independent. "}, "run_times": ["melt and quench of 2 cells with the learned potential PET-MAD, 64 runs (164 atoms): 2,099 to 4,952 s each on 4 vCPUs (AMD EPYC, Intel Xeon).", "r²SCAN relaxation in our DFT code, 128 runs (164 atoms): 104 to 811 s each on 16 vCPUs (AMD EPYC, Intel Xeon).", "HSE06 single point in our DFT code, 4 runs (164 atoms): 453 to 1,046 s each on 16 vCPUs (AMD EPYC, Intel Xeon)."]}